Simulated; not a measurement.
{"subject": "Segregation of B as an interstitial to the Σ11 (113)[1-10] symmetric tilt boundary of Al3Sc (L12)", "series": ["Guests as interstitials at the Σ11 (113)[1-10] symmetric tilt boundary of Al3Sc (L12), in which the guest changes", "B as an interstitial at the grain boundaries of Al3Sc (L12), in which the boundary changes"], "method": "Plane-wave PAW r²SCAN, at a cutoff of 330 eV, with no spin–orbit coupling, zero-point energy or entropy. The periodic cell has 176 sites and one guest for every 1.11 nm² of the boundary, 10.0 Å from its images. Its size is fixed, and its second boundary, whose atoms are held, is 13.8 Å away. The learned potential PET-MAD proposed forms at the boundary from 66 starts. r²SCAN relaxed 6 of those forms, mostly the likeliest to be lowest. The perfect crystal, in a cell of 108 sites, was searched likewise. Throughout, the perfect crystal included, the guest is an added atom. It may prefer another sort of site, which isn't compared here. A guest beside a vacancy wasn't tried, and a large one may lie lower there. Relaxations ran to 0.015 eV/Å, looser than the program's default, on 4 k-points with a Gaussian smearing of 0.25 eV. Each energy is a single point on 18 k-points, at a smearing of 0.15 eV, with a search for lower electronic states, extrapolated to no smearing. In those the program solves a few k-points and interpolates to the rest, which isn't its default, and the search's trials take a coarser mesh. The other cells' meshes are about as dense. The other methods are such single points on r²SCAN's lowest structures, scaled to their own volume of Al3Sc: PBEsol (300 eV, lengths × 0.9961) and RPBE (300 eV, lengths × 1.0128). Neighbours are an element's atoms up to 1.25 times as far as its nearest. A Bader charge is left out where the program warned that the basins are ill-defined. A segregation energy is a form's energy less that of the guest's lowest form in the perfect crystal, so a negative one means that the boundary binds it. Whether the guest would dissolve or precipitate isn't tested.", "known_errors": "In our tests on 6 cases in conducting compounds, twice the area moved the lowest segregation energy by 0.03 eV on average (3% of the mean size, and at most 0.05 eV), and the change in the work of separation by 0.02 eV on average (2% of the mean size, and at most 0.03 eV). Harder searches on other potentials found a form over 0.05 eV lower, in the bulk or at the boundary, in 1 of 20 random cases, and on the faces in 1 of 20. The wider cells were of NiAl, RuAl and TiN, the searches were in those, ZrN and TaN, and neither had a silicide or an antisite. An added guest in a conducting compound has many forms. ", "lab_check": "Too few measurements could be compared to pass or fail our segregation energies in conducting compounds. Against the only one, a loosely measured free energy in NiAl, r²SCAN bound the guest too strongly, by 438% of the measured size.", "clean_boundary": {"method": "r²SCAN", "crystal": "L12", "sigma": 11, "disorientation_deg": 50.48, "energy_J_m2": 0.538, "excess_volume_A": 0.29, "work_of_separation_J_m2": 2.57, "roomiest_hole_radius_A": 2.23, "roomiest_hole_radius_in_the_bulk_A": 2.04, "repeat_in_coincidence_cells": 1, "found_by": "A search of 1,468 trials on interatomic potentials, ranked by the learned PET-MAD, varied the grains' slide, the boundary's number of atoms and its repeat, at the crystal's composition. r²SCAN relaxed the lowest candidates, and this is the lowest of those that ended soundly, or the simplest that ties with it."}, "in_the_perfect_crystal": [{"form": "interstitial", "r²SCAN": {"nearest_site_of_the_clean_cell_A": 2.04, "guest_to_neighbours_A": {"Al": [2.08, 2.08, 2.08, 2.08], "Sc": [2.21, 2.21]}, "guest_Voronoi_volume_A3": 9.5, "largest_move_of_the_host_A": 0.17, "guest_Bader_charge_e": -3.5}}, {"form": "interstitial", "r²SCAN": {"nearest_site_of_the_clean_cell_A": 1.1, "guest_to_neighbours_A": {"Al": [2.02, 2.24, 2.25, 2.25, 2.25]}, "guest_Voronoi_volume_A3": 11.6, "largest_move_of_the_host_A": 0.92, "above_the_lowest_eV": 0.64}}], "at_the_boundary": [{"form": "interstitial, on the plane", "such_places_per_nm2": 1.81, "r²SCAN": {"nearest_site_of_the_clean_cell_A": 2.02, "guest_to_neighbours_A": {"Al": [2.18, 2.19, 2.29, 2.29, 2.3, 2.3], "Sc": [2.72, 2.72]}, "guest_Voronoi_volume_A3": 10.8, "largest_move_of_the_host_A": 0.19, "guest_Bader_charge_e": -3.7, "segregation_energy_eV": -1.52}}, {"form": "interstitial, on the plane", "such_places_per_nm2": 3.61, "r²SCAN": {"nearest_site_of_the_clean_cell_A": 2.18, "guest_to_neighbours_A": {"Al": [2.2, 2.2, 2.22], "Sc": [2.35, 2.35, 2.36]}, "guest_Voronoi_volume_A3": 11.2, "largest_move_of_the_host_A": 0.17, "guest_Bader_charge_e": -2.94, "segregation_energy_eV": -1.01}}, {"form": "interstitial, on the plane", "such_places_per_nm2": 1.81, "r²SCAN": {"nearest_site_of_the_clean_cell_A": 1.64, "guest_to_neighbours_A": {"Al": [2.12, 2.12, 2.12, 2.18], "Sc": [2.88, 2.88, 3.2, 3.21, 3.58, 3.59]}, "guest_Voronoi_volume_A3": 12.9, "largest_move_of_the_host_A": 0.47, "guest_Bader_charge_e": -2.91, "segregation_energy_eV": -0.57}}, {"form": "interstitial, 1.9 Å from the plane", "such_places_per_nm2": 3.61, "r²SCAN": {"nearest_site_of_the_clean_cell_A": 2.01, "guest_to_neighbours_A": {"Al": [2.08, 2.09, 2.09, 2.09], "Sc": [2.24, 2.26]}, "guest_Voronoi_volume_A3": 9.8, "largest_move_of_the_host_A": 0.14, "guest_Bader_charge_e": -3.43, "segregation_energy_eV": -0.49}}, {"form": "near a site of Al, whose atom it has pushed into a hole, 2.2 Å from the plane", "such_places_per_nm2": 3.61, "r²SCAN": {"site_without_the_guest": {"neighbours": "7 Al at a mean 2.88 Å and 4 Sc at a mean 2.89 Å", "Voronoi_volume_A3": 17.8}, "guest_off_that_site_A": 0.86, "guest_to_neighbours_A": {"Al": [2.1, 2.34, 2.34, 2.35, 2.35], "Sc": [2.8, 2.81, 2.85, 2.92]}, "guest_Voronoi_volume_A3": 12.4, "largest_move_of_the_host_but_for_the_pushed_atom_A": 0.7, "segregation_energy_eV": -0.48}}, {"form": "interstitial, on the plane", "such_places_per_nm2": 1.81, "r²SCAN": {"nearest_site_of_the_clean_cell_A": 2.04, "guest_to_neighbours_A": {"Al": [2.16, 2.16, 2.16, 2.16, 2.41, 2.42], "Sc": [2.62]}, "guest_Voronoi_volume_A3": 10.6, "largest_move_of_the_host_A": 0.17, "guest_Bader_charge_e": -3.55, "segregation_energy_eV": -0.42}}], "lowest_form": {"segregation_energy_eV": {"r²SCAN": -1.52, "PBEsol": -1.48, "RPBE": -1.29}, "agreement": "The methods agree on the sign. In r²SCAN, PBEsol and RPBE the boundary binds the guest. They span 0.23 eV, or 15% of the largest."}, "cohesion": {"method": "The cell is parted at the weakest cut that was found for the clean boundary (others may be as weak) by 13 Å of vacuum, with a dipole correction, and relaxed. The change in the work of separation is the guest's energy on the faces less that in its lowest form at the boundary (Rice and Wang's measure), so a positive one strengthens it and a negative one embrittles it. This is ideal brittle parting, with no plasticity, and it matters only as far as the guest gathers there. r²SCAN relaxed 4 of the potential's forms on the faces.", "lab_check": "Too few measurements could be compared to pass or fail our changes to cohesion in conducting compounds. r²SCAN had the right sign for 0 of 2 guests that mechanical tests find to strengthen NiAl's boundaries, or for 2 of 2 with the guest left where the cut finds it. No other compound was checked.", "with_the_guest_in_its_lowest_form_on_or_just_under_either_face": {"form": "added, 1.8 Å beneath the outermost plane of a face that ends in Al and Sc, near a site of Al, whose atom it has pushed out", "r²SCAN": {"site_without_the_guest": {"neighbours": "6 Al at a mean 2.93 Å and 4 Sc at a mean 2.89 Å"}, "guest_off_that_site_A": 0.83, "guest_to_neighbours_A": {"Al": [2.19, 2.4, 2.41, 2.44, 2.44], "Sc": [2.64, 2.77, 2.77, 2.8]}, "guest_Voronoi_volume_A3": 12.7, "largest_move_of_the_host_but_for_the_pushed_atom_A": 0.47, "guest_Bader_charge_e": -2.79, "change_in_work_function_eV": 0.15, "segregation_energy_eV": -1.43}, "change_in_work_of_separation_eV_per_guest": {"r²SCAN": 0.09, "PBEsol": 0.19, "RPBE": 0.13}, "at_this_coverage": {"r²SCAN": {"J_m2": 0.01, "percent_of_the_clean_work": 0.5}}, "agreement": "The methods agree on the sign. In r²SCAN, PBEsol and RPBE it raises the work of separation of the boundary. They span 0.10 eV, or 53% of the largest."}, "with_the_guest_left_where_that_cut_finds_it": {"form": "added, 0.2 Å beneath the outermost plane of a face that ends in Al and Sc", "r²SCAN": {"guest_to_neighbours_A": {"Al": [2.08, 2.08, 2.14, 2.14], "Sc": [2.53]}, "largest_move_of_the_host_A": 0.16, "guest_Bader_charge_e": -3.13, "change_in_work_function_eV": 0.04, "segregation_energy_eV": -1.2}, "change_in_work_of_separation_eV_per_guest": {"r²SCAN": 0.32, "PBEsol": 0.4, "RPBE": 0.29}, "at_this_coverage": {"r²SCAN": {"J_m2": 0.05, "percent_of_the_clean_work": 1.8}}, "agreement": "The methods agree on the sign. In r²SCAN, PBEsol and RPBE it raises the work of this parting, which isn't the easiest. They span 0.11 eV, or 28% of the largest."}}, "structure": {"about": "The lowest form at the boundary, relaxed in r²SCAN, in Å, from the guest outwards. The boundary is normal to z.", "cell": [[11.559, 0.0, 0.0], [-2.89, 9.584, 0.0], [0.0, 0.0, 27.679]], "atoms": "B 0.00 0.00 0.00; Al -1.46 1.61 0.00; Al 1.46 1.63 0.00; Al 1.43 -1.19 1.33; Al 1.44 -1.19 -1.33; Al -1.44 -1.20 -1.33; Al -1.44 -1.20 1.33; Sc -0.01 1.01 2.53; Sc -0.01 1.01 -2.53; Al 0.00 -3.39 0.00; Al -0.01 3.68 1.42; Al 0.00 3.68 -1.42; Al 2.89 0.99 2.56; Al 2.89 0.99 -2.56; Al -2.90 0.98 -2.57; Al -2.90 0.97 2.57; Al -0.01 -1.62 3.81; Al 0.00 -1.62 -3.81; Sc 2.89 -3.36 0.00; Sc -2.90 -3.40 0.00; Al 4.37 1.46 0.00; Al -4.39 1.44 0.00; Al 4.34 -1.11 1.35; Al 4.34 -1.11 -1.35; Al -4.35 -1.13 -1.35; Al -4.35 -1.13 1.35; Al 1.43 -3.76 -2.55; Al 1.43 -3.76 2.55; Al -1.44 -3.77 -2.55; Al -1.44 -3.77 2.55; Sc -2.89 3.60 -1.49; Sc -2.90 3.60 1.49; Sc 2.88 3.65 1.48; Sc 2.89 3.65 -1.48; Sc 2.87 -1.60 3.81; Sc 2.87 -1.60 -3.81; Sc -2.88 -1.60 -3.82; Sc -2.88 -1.60 3.82; Al 1.43 3.18 3.86; Al 1.43 3.18 -3.86; Al -1.44 3.17 -3.86; Al -1.44 3.17 3.86; Al 1.43 0.57 5.06; Al 1.44 0.57 -5.06; Al -1.44 0.57 -5.06; Al -1.44 0.57 5.06; Al 4.32 -3.73 2.55; Al 4.32 -3.73 -2.55; Al -4.32 -3.74 -2.55; Al -4.33 -3.74 2.55; Sc -5.78 1.03 -2.62; Sc -5.78 1.03 2.62; Sc 0.00 -4.22 -5.04; Sc -0.01 -4.22 5.04; Al 4.33 3.18 3.86; Al 4.33 3.18 -3.86; Al -4.34 3.18 -3.86; Al -4.34 3.18 3.86; Al 5.78 -3.25 0.00; Al 4.32 0.57 5.07; Al 4.32 0.57 -5.07; Al -4.33 0.56 -5.07; Al -4.33 0.56 5.07; Al 1.44 -2.05 6.30; Al 1.44 -2.05 -6.30; Al -1.45 -2.05 -6.30; Al -1.45 -2.05 6.30; Sc 0.00 2.75 -6.31; Sc 0.00 2.75 6.31; Al -5.78 3.61 -1.39; Al -5.79 3.61 1.39; Al 5.78 -1.60 3.81; Al 5.78 -1.60 -3.81; Al 2.88 -4.23 5.05; Al 2.88 -4.23 -5.05; Al -2.89 -4.22 -5.05; Al -2.89 -4.22 5.05; Al 2.88 2.75 -6.31; Al 2.88 2.75 6.31; Al -2.89 2.75 -6.31; Al -2.89 2.75 6.31; Al -0.01 0.13 7.52; Al 0.00 0.13 -7.52; Al 4.33 -2.05 -6.30; Al 4.33 -2.05 6.30; Al -4.34 -2.05 -6.30; Al -4.34 -2.05 6.30; Sc 2.88 0.13 -7.53; Sc 2.88 0.13 7.53; Sc -2.89 0.13 -7.53; Sc -2.89 0.13 7.53; Sc 5.77 -4.21 5.03; Sc 5.78 -4.21 -5.03; Al 1.44 -4.65 7.54; Al 1.44 -4.65 -7.53; Al -1.45 -4.65 -7.53; Al -1.45 -4.65 7.53; Sc -5.78 2.74 -6.30; Sc -5.79 2.74 6.30; Sc 0.00 -2.49 -8.79; Sc 0.00 -2.49 8.79; Al 1.44 2.31 -8.77; Al 1.44 2.31 8.77; Al -1.45 2.31 -8.77; Al -1.45 2.31 8.77; Al -5.78 0.12 -7.53; Al -5.78 0.12 7.53; Al 2.89 -2.48 -8.79; Al 2.89 -2.48 8.79; Al -2.89 -2.48 -8.79; Al -2.90 -2.48 8.79; Al 4.33 -4.65 7.53; Al 4.33 -4.65 -7.53; Al -4.34 -4.65 -7.53; Al -4.34 -4.65 7.53; Al 4.33 2.31 -8.77; Al 4.33 2.31 8.77; Al -4.34 2.31 -8.77; Al -4.34 2.31 8.77; Al 1.44 -0.30 -9.98; Al 1.44 -0.30 9.99; Al -1.45 -0.30 -9.99; Al -1.45 -0.30 9.99; Sc 5.77 -2.49 8.80; Sc 5.78 -2.49 -8.80; Al 4.33 -0.30 -9.99; Al 4.33 -0.31 9.99; Al -4.33 -0.31 -9.99; Al -4.34 -0.30 9.99; Sc 0.00 4.48 -10.00; Sc 0.00 4.48 10.00; Al -2.89 4.49 -10.03; Al -2.89 4.49 10.03; Al 2.89 4.49 -10.03; Al 2.89 4.49 10.03; Al 0.00 1.90 -11.28; Al 0.00 1.90 11.28; Sc 2.89 1.85 -11.22; Sc 2.88 1.85 11.22; Sc -2.89 1.85 -11.22; Sc -2.89 1.85 11.22; Al 1.45 -2.96 -11.28; Al -1.46 -2.96 -11.28; Al 1.45 -2.96 11.28; Al -1.46 -2.96 11.28; Sc 0.00 -0.75 -12.37; Sc 0.00 -0.75 12.37; Sc -5.78 4.48 -10.00; Sc -5.78 4.48 10.00; Al 4.32 -2.96 -11.28; Al 4.32 -2.96 11.29; Al -4.33 -2.96 -11.28; Al -4.33 -2.96 11.29; Al 2.89 -0.74 -12.45; Al 2.89 -0.74 12.45; Al -2.89 -0.74 -12.45; Al -2.89 -0.74 12.45; Al -5.78 1.90 -11.28; Al -5.78 1.90 11.28; Al 1.45 4.01 -12.48; Al -1.46 4.01 -12.48; Al 1.45 4.01 12.49; Al -1.46 4.01 12.49; Sc 5.78 -0.75 -12.37; Sc 5.78 -0.75 12.37; Al 4.32 4.01 -12.48; Al 4.32 4.01 12.49; Al -4.33 4.01 -12.48; Al -4.33 4.01 12.49; Al 1.47 1.42 -13.84; Al -1.48 1.42 -13.84; Al 0.00 -3.44 -13.84; Sc 2.89 -3.32 -13.84; Sc -2.89 -3.32 -13.84; Al 4.30 1.42 -13.84; Al -4.30 1.42 -13.84; Al 5.78 -3.44 -13.84"}, "run_times": ["relaxations with the learned potential PET-MAD, which propose the guest's sites, 4 runs (108 to 176 atoms): 183 to 387 s each on 16 vCPUs (AMD EPYC, Intel Xeon).", "r²SCAN relaxation, 21 runs (108 to 177 atoms): 29 to 882 s each on 8 vCPUs (AMD EPYC, AMD EPYC 9755, Intel Xeon).", "r²SCAN single point, with a search for lower electronic states, in the DFT code, 3 runs (108 to 109 atoms): 213 to 227 s each on 8 vCPUs (AMD EPYC).", "PBEsol stresses of the perfect crystal, for its lattice, in the DFT code (4 atoms): 5 s on 16 vCPUs (AMD EPYC).", "PBEsol single point, with a search for lower electronic states, in the DFT code, 2 runs (108 to 109 atoms): 81 to 84 s each on 8 vCPUs (AMD EPYC).", "RPBE stresses of the perfect crystal, for its lattice, in the DFT code (4 atoms): 5 s on 16 vCPUs (AMD EPYC).", "RPBE single point, with a search for lower electronic states, in the DFT code, 2 runs (108 to 109 atoms): 92 to 97 s each on 8 vCPUs (AMD EPYC).", "r²SCAN single point, with a search for lower electronic states, in the DFT code, 9 runs (176 to 177 atoms): 499 to 1,586 s each on 16 vCPUs (AMD EPYC, Intel Xeon).", "PBEsol single point, with a search for lower electronic states, in the DFT code, 3 runs (177 atoms): 225 to 353 s each on 16 vCPUs (AMD EPYC, Intel Xeon).", "PBEsol single point, with a search for lower electronic states, in the DFT code, 2 runs (176 atoms): 17 to 23 s each on one H200.", "RPBE single point, with a search for lower electronic states, in the DFT code, 3 runs (177 atoms): 227 to 634 s each on 16 vCPUs (AMD EPYC, Intel Xeon).", "RPBE single point, with a search for lower electronic states, in the DFT code, 2 runs (176 atoms): 30 s each on one H200.", "r²SCAN single point, with a search for lower electronic states, in the DFT code (176 atoms): 45 s on one H200."]}